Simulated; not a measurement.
{"formula": "Nb4NiP", "space_group": "P4/mcc", "property": "Bader charges", "method": {"name": "r²SCAN, with Bader's analysis of the density", "program": "our DFT code", "known_error": "In our tests on over 100 crystals, our DFT code's and VASP's mean charges of an element differed by 0.01 e in the median, and by about 0.3 e at most, in perchlorates, where our DFT code's match a calculation with all the electrons."}, "notes": ["A Bader charge is not an oxidation state: in a salt it's usually smaller, and in an alloy it also counts how the atoms share the space.", "Our own script averages the atoms' charges, and gives any maximum of the density on a bond between two like atoms of a non-metal or metalloid to those atoms.", "Electrons between the atoms, as in an electride, count as an atom's unless the density has a maximum there.", "The remaining notes are on the crystal's structure and ground state.", "A real form can lie above another if it is made at high pressure or temperature. DFT can also misrank two forms, as r²SCAN puts rutile above anatase, and hcp Co above bcc."], "caution": "The crystal's structure or ground state is in some doubt; see the notes after the results.", "values": {"mean_charges_e": {"Nb": 0.65, "Ni": -1.21, "P": -1.4}, "mean_basin_volumes_Å3": {"Nb": 15.8, "Ni": 14.4, "P": 15.9}}, "structure": {"cell": {"a": 6.142, "c": 4.963}, "sites": [["Nb", "8m", 0.1625, 0.3381, 0], ["Ni", "2a", 0, 0, 0.25], ["P", "2c", 0.5, 0.5, 0.25]], "relaxed_in": "r²SCAN", "starting_structure": "a calculated one from the Materials Project"}, "ground_state": {"method": "r²SCAN", "program": "our DFT code", "energy_above_hull_meV_per_atom": 107, "magnetic_order": "none"}, "notes_on_the_results": {"notes": ["The remaining notes are on the crystal's structure and ground state.", "The crystal lies 107 meV per atom above another structure of this formula, one from our own calculations in space group P4/nbm."]}, "run_times": {"this_property": ["Our DFT code, r²SCAN single point with Bader charges (12 atoms, 448 k-points): 43 s on 4 vCPUs (AMD EPYC)."]}}